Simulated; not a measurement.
{"material": "amorphous Ta₀.₉Zr₀.₁O₂.₄₅ on GaP", "family": "amorphous insulators on silicon, germanium and other cubic channels", "design": {"channel": "GaP", "host": "Ta", "guest": "Zr", "share": 0.1, "nitrogen": 0}, "what": "one periodic stack of amorphous Ta₀.₉Zr₀.₁O₂.₄₅ and GaP(001), with two interfaces", "formula": "Ga48Ta30Zr3O93P40", "method": "A stack is periodic, with two abrupt interfaces on GaP(001), and has no native oxide, interlayer, hydrogen or fixed charge. Both of the channel's faces end in Ga. The insulator has just enough extra anions to take the electrons of the faces' cut bonds. The insulator was melted and quenched between the faces by the learned potential PET-MAD, with every mass set to 25 u, under restraints that keep the channel whole, its back bonds free of anions, the anions apart and the film unpolarised. Then r²SCAN relaxed it for up to about eight steps at one k-point, with the channel's inner planes held, and lined up the two sides by the potentials at their atoms. The insulator's edges are medians over 6 cells of the glass alone, which PET-MAD quenched and r²SCAN relaxed. They are from PBE0 with 1/ε∞ of exact exchange, in one snapshot of PET-MAD's zero-point and 300 K vibrations. The channel's edges are HSE06's at r²SCAN's lattice, with the valence edge raised as spin–orbit coupling raises r²SCAN's. The code is our DFT code, but for the channel's lattice and spin–orbit shift and the glass's ε∞, which are VASP's.", "check_against_measurements": {"summary": "This method failed its check, against internal photoemission from one group on 12 channels and photoemission from seven groups on silicon. Between channels, a change in the insulator's conduction edge over the channel's valence edge was 0.68 eV off (root mean square), where 0.5 was allowed and predicting no change gives 0.70. A change of insulator was 0.69 eV off for electrons, against 0.64, and 0.87 for holes, against 0.92. Without silica, both were about twice as far off as predicting no change. Against internal photoemission, the conduction edges of insulators other than silica lay 0.5 eV too low on silicon, on average, and 0.5 eV too high on germanium. Barriers for holes were 0.7 eV too high on average, and Al₂O₃'s and HfO₂'s on silicon 0.9 to 2.3 eV too high. Nine of the alloy channels weren't compared, SiGe among them. The channel's gap, which the barrier for electrons subtracts, is unchecked, as are the density, the permittivity and the bonds.", "properties": {}}, "caveats": ["The potential feels no long-range field, and it sets where the ions near the interface end up, and so the interface's dipole. Melting eight pairs again in r²SCAN moved their mean barriers by up to 0.7 eV, and the standard errors leave that out.", "A stack has a gap if r²SCAN gives it over 0.3 eV at its one k-point. The others are averaged in, and the mean is unsound if they are the majority.", "By our own rule, a cell is partly crystallised if its cations' strongest Bragg peak is over half a perfect crystal's. Glassy ones have 0.15 to 0.4 of it, and some lie between.", "The hybrid's gaps of these glasses can miss those of real films by about 2 eV either way. Silica's is 9.9 eV against a measured 8.9 (Afanas'ev and Stesmans, 2000)."], "this_stack": {"electron_barrier_ev": 0.862, "hole_barrier_ev": 2.525, "r2scan_gap_at_one_k_point_ev": 2.299}, "mean_of_all_stacks": {"electron_barrier_ev": 0.647, "hole_barrier_ev": 2.74, "percent_with_a_gap": 100.0}, "partly_crystallised": false, "strongest_bragg_peak_of_the_cations": 0.248, "mean_atom_of_the_channel_faces": {"bonds_to_insulator_anions": 2.0, "bonds_to_insulator_cations": 0.0, "bonds_along_the_face": 0.0, "share_with_under_four_bonds": 0.0}, "largest_force_left_ev_angstrom": 0.075, "quench_ps": 14.1, "structure_from_learned_potential": {"lattice_angstrom": [[10.9, 0.0, 0.0], [0.0, 10.9, 0.0], [0.0, 0.0, 31.545]], "sites_fractional": [["Ga", 0.0025, 0.978, 0.4289], ["Ga", 0.2717, 0.2721, 0.4274], ["Ga", 0.0208, 0.5375, 0.4359], ["Ga", 0.2407, 0.7503, 0.4291], ["Ga", 0.5235, 0.0059, 0.4354], ["Ga", 0.7353, 0.2455, 0.4342], ["Ga", 0.5094, 0.4866, 0.4324], ["Ga", 0.7826, 0.7642, 0.4356], ["P", 0.1248, 0.3868, 0.3923], ["P", 0.379, 0.1184, 0.3914], ["P", 0.1285, 0.8725, 0.3828], ["P", 0.3793, 0.6206, 0.3925], ["P", 0.628, 0.3706, 0.3861], ["P", 0.8785, 0.1261, 0.3939], ["P", 0.634, 0.8699, 0.3932], ["P", 0.8766, 0.6243, 0.3882], ["Ga", 0.9996, 0.2516, 0.3481], ["Ga", 0.2531, 0.0027, 0.3448], ["Ga", 0.9983, 0.7479, 0.3439], ["Ga", 0.2533, 0.5033, 0.3462], ["Ga", 0.4986, 0.2467, 0.3455], ["Ga", 0.7534, 0.0021, 0.3476], ["Ga", 0.5016, 0.7487, 0.348], ["Ga", 0.7512, 0.5001, 0.3452], ["P", 0.125, 0.125, 0.3023], ["P", 0.375, 0.375, 0.3023], ["P", 0.125, 0.625, 0.3023], ["P", 0.375, 0.875, 0.3023], ["P", 0.625, 0.125, 0.3023], ["P", 0.875, 0.375, 0.3023], ["P", 0.625, 0.625, 0.3023], ["P", 0.875, 0.875, 0.3023], ["Ga", 0.0, 0.0, 0.2592], ["Ga", 0.25, 0.25, 0.2592], ["Ga", 0.0, 0.5, 0.2592], ["Ga", 0.25, 0.75, 0.2592], ["Ga", 0.5, 0.0, 0.2592], ["Ga", 0.75, 0.25, 0.2592], ["Ga", 0.5, 0.5, 0.2592], ["Ga", 0.75, 0.75, 0.2592], ["P", 0.125, 0.375, 0.216], ["P", 0.375, 0.125, 0.216], ["P", 0.125, 0.875, 0.216], ["P", 0.375, 0.625, 0.216], ["P", 0.625, 0.375, 0.216], ["P", 0.875, 0.125, 0.216], ["P", 0.625, 0.875, 0.216], ["P", 0.875, 0.625, 0.216], ["Ga", 0.0, 0.25, 0.1728], ["Ga", 0.25, 0.0, 0.1728], ["Ga", 0.0, 0.75, 0.1728], ["Ga", 0.25, 0.5, 0.1728], ["Ga", 0.5, 0.25, 0.1728], ["Ga", 0.75, 0.0, 0.1728], ["Ga", 0.5, 0.75, 0.1728], ["Ga", 0.75, 0.5, 0.1728], ["P", 0.125, 0.125, 0.1296], ["P", 0.375, 0.375, 0.1296], ["P", 0.125, 0.625, 0.1296], ["P", 0.375, 0.875, 0.1296], ["P", 0.625, 0.125, 0.1296], ["P", 0.875, 0.375, 0.1296], ["P", 0.625, 0.625, 0.1296], ["P", 0.875, 0.875, 0.1296], ["Ga", 0.9944, 0.0109, 0.0854], ["Ga", 0.2541, 0.2474, 0.0858], ["Ga", 0.9963, 0.5069, 0.0867], ["Ga", 0.2472, 0.7535, 0.0859], ["Ga", 0.5014, 0.9997, 0.0881], ["Ga", 0.7503, 0.2504, 0.0835], ["Ga", 0.5021, 0.4982, 0.0834], ["Ga", 0.7421, 0.7552, 0.0862], ["P", 0.1313, 0.3835, 0.0461], ["P", 0.383, 0.1203, 0.0435], ["P", 0.118, 0.8839, 0.0448], ["P", 0.3765, 0.6344, 0.0412], ["P", 0.6191, 0.364, 0.038], ["P", 0.8828, 0.1384, 0.0368], ["P", 0.6159, 0.879, 0.0436], ["P", 0.8707, 0.6354, 0.0441], ["Ga", 0.9983, 0.3003, 0.9964], ["Ga", 0.2477, 0.004, 0.0023], ["Ga", 0.9865, 0.7725, 0.0], ["Ga", 0.2357, 0.5218, 0.002], ["Ga", 0.5241, 0.1976, 0.9918], ["Ga", 0.7476, 0.9987, 0.0004], ["Ga", 0.4594, 0.7875, 0.9954], ["Ga", 0.7571, 0.4941, 0.0039], ["O", 0.1869, 0.1427, 0.9722], ["O", 0.6224, 0.1352, 0.457], ["Ta", 0.9969, 0.5267, 0.9297], ["O", 0.988, 0.8923, 0.5375], ["Ta", 0.5722, 0.3267, 0.8396], ["O", 0.3355, 0.4553, 0.5378], ["O", 0.9035, 0.0873, 0.6142], ["Ta", 0.8965, 0.0241, 0.559], ["O", 0.1094, 0.6185, 0.9788], ["O", 0.2678, 0.2275, 0.5607], ["O", 0.2919, 0.2544, 0.6684], ["O", 0.8952, 0.2641, 0.6875], ["O", 0.9588, 0.2474, 0.8419], ["Ta", 0.219, 0.755, 0.9263], ["O", 0.9595, 0.9673, 0.6849], ["Ta", 0.9208, 0.866, 0.9097], ["O", 0.0885, 0.3528, 0.9449], ["O", 0.4984, 0.1782, 0.8255], ["O", 0.8774, 0.3828, 0.761], ["Ta", 0.1159, 0.8461, 0.8095], ["O", 0.9127, 0.8582, 0.4564], ["Ta", 0.2509, 0.2625, 0.9351], ["O", 0.2834, 0.4115, 0.8771], ["O", 0.8477, 0.5774, 0.8126], ["O", 0.2582, 0.9241, 0.7899], ["O", 0.3574, 0.0995, 0.7267], ["O", 0.2938, 0.7024, 0.6124], ["Ta", 0.822, 0.6106, 0.6119], ["O", 0.0429, 0.1265, 0.5437], ["O", 0.7729, 0.0983, 0.5252], ["O", 0.7766, 0.3462, 0.4782], ["O", 0.4125, 0.2208, 0.947], ["O", 0.5385, 0.976, 0.7521], ["O", 0.1095, 0.6738, 0.4571], ["Ta", 0.9459, 0.4358, 0.7084], ["O", 0.6742, 0.5638, 0.9597], ["O", 0.5334, 0.437, 0.7996], ["O", 0.3932, 0.3435, 0.7269], ["O", 0.9201, 0.6033, 0.7278], ["O", 0.8002, 0.8102, 0.7329], ["Ta", 0.3929, 0.8589, 0.5177], ["O", 0.2528, 0.1961, 0.7877], ["Ta", 0.951, 0.8032, 0.7018], ["Ta", 0.4023, 0.5147, 0.9047], ["O", 0.7781, 0.903, 0.5792], ["O", 0.1214, 0.644, 0.5404], ["O", 0.3705, 0.6606, 0.9384], ["Ta", 0.24, 0.3109, 0.6127], ["O", 0.7533, 0.499, 0.5609], ["O", 0.3572, 0.6925, 0.5248], ["O", 0.6038, 0.5319, 0.4773], ["Ta", 0.0489, 0.1257, 0.8638], ["O", 0.1355, 0.6062, 0.8997], ["Ta", 0.9874, 0.1382, 0.6661], ["Ta", 0.2194, 0.5231, 0.8274], ["O", 0.2048, 0.1751, 0.8848], ["Ta", 0.6829, 0.7009, 0.9244], ["O", 0.58, 0.0435, 0.5757], ["Ta", 0.8972, 0.4127, 0.821], ["O", 0.4924, 0.8309, 0.5687], ["O", 0.316, 0.868, 0.9718], ["Ta", 0.5042, 0.7393, 0.8281], ["O", 0.9524, 0.04, 0.9038], ["Ta", 0.7707, 0.6708, 0.7678], ["O", 0.167, 0.6809, 0.8132], ["O", 0.9401, 0.5265, 0.4878], ["O", 0.1234, 0.7482, 0.6862], ["Ta", 0.5936, 0.1091, 0.5226], ["Zr", 0.9724, 0.727, 0.509], ["O", 0.2585, 0.9478, 0.5386], ["O", 0.1906, 0.4721, 0.6057], ["Ta", 0.2325, 0.2476, 0.7328], ["O", 0.06, 0.0203, 0.8204], ["O", 0.7575, 0.84, 0.8944], ["O", 0.9228, 0.4609, 0.8836], ["O", 0.8861, 0.6693, 0.931], ["O", 0.8573, 0.8835, 0.9744], ["O", 0.4475, 0.6852, 0.7772], ["O", 0.7832, 0.69, 0.4896], ["O", 0.542, 0.9452, 0.4939], ["O", 0.3473, 0.8509, 0.4592], ["O", 0.5963, 0.924, 0.658], ["Ta", 0.7613, 0.5042, 0.5021], ["O", 0.552, 0.2813, 0.5308], ["O", 0.9946, 0.8218, 0.8593], ["O", 0.5567, 0.4504, 0.686], ["O", 0.8884, 0.7319, 0.6518], ["O", 0.5758, 0.6473, 0.8819], ["O", 0.5322, 0.4024, 0.8929], ["O", 0.8875, 0.4884, 0.6514], ["O", 0.6705, 0.6997, 0.6143], ["O", 0.7404, 0.3277, 0.8367], ["O", 0.5518, 0.1627, 0.6774], ["O", 0.4197, 0.3501, 0.6147], ["O", 0.3584, 0.6145, 0.6983], ["O", 0.2208, 0.2532, 0.4837], ["Ta", 0.2599, 0.5966, 0.5643], ["O", 0.0946, 0.2253, 0.628], ["Ta", 0.4705, 0.3149, 0.6709], ["O", 0.4633, 0.9006, 0.8322], ["O", 0.1189, 0.036, 0.4668], ["O", 0.3994, 0.1227, 0.5068], ["O", 0.112, 0.1414, 0.7099], ["O", 0.0712, 0.4414, 0.8165], ["Ta", 0.4887, 0.0079, 0.6985], ["Ta", 0.2847, 0.7391, 0.6703], ["Ta", 0.3863, 0.3051, 0.5144], ["O", 0.8975, 0.432, 0.9759], ["O", 0.5781, 0.7978, 0.9541], ["O", 0.3635, 0.8886, 0.6805], ["O", 0.0682, 0.8313, 0.9469], ["O", 0.3012, 0.4838, 0.7803], ["O", 0.6459, 0.1028, 0.9722], ["O", 0.4038, 0.3642, 0.4561], ["Ta", 0.188, 0.0986, 0.5152], ["O", 0.3162, 0.4372, 0.9559], ["O", 0.6523, 0.583, 0.7431], ["O", 0.0275, 0.8251, 0.7609], ["O", 0.2335, 0.8416, 0.8792], ["Ta", 0.6264, 0.8686, 0.6026], ["Zr", 0.4686, 0.5206, 0.743], ["Zr", 0.3941, 0.0467, 0.792], ["O", 0.9116, 0.6714, 0.5686], ["O", 0.1095, 0.3883, 0.7175], ["O", 0.6689, 0.7502, 0.8089], ["O", 0.3695, 0.6147, 0.8549]]}, "structure_after_r2scan": {"lattice_angstrom": [[10.9, 0.0, 0.0], [0.0, 10.9, 0.0], [0.0, 0.0, 31.545]], "sites_fractional": [["Ga", 0.999, 0.974, 0.4293], ["Ga", 0.2706, 0.2695, 0.4273], ["Ga", 0.0196, 0.5342, 0.4358], ["Ga", 0.2378, 0.7473, 0.4296], ["Ga", 0.5196, 0.0023, 0.436], ["Ga", 0.7336, 0.2406, 0.4344], ["Ga", 0.5069, 0.4834, 0.4328], ["Ga", 0.7806, 0.7618, 0.4366], ["P", 0.1242, 0.3851, 0.3922], ["P", 0.3784, 0.1167, 0.3913], ["P", 0.1267, 0.8701, 0.3829], ["P", 0.3779, 0.6188, 0.3929], ["P", 0.627, 0.3683, 0.3864], ["P", 0.8775, 0.1238, 0.3939], ["P", 0.6326, 0.868, 0.3934], ["P", 0.8753, 0.623, 0.3885], ["Ga", 0.999, 0.2504, 0.348], ["Ga", 0.2517, 0.0011, 0.3449], ["Ga", 0.9967, 0.7462, 0.3439], ["Ga", 0.2523, 0.5022, 0.3462], ["Ga", 0.4975, 0.2456, 0.3455], ["Ga", 0.7519, 0.0003, 0.3478], ["Ga", 0.5007, 0.7477, 0.3481], ["Ga", 0.7501, 0.4988, 0.3454], ["P", 0.125, 0.125, 0.3023], ["P", 0.375, 0.375, 0.3023], ["P", 0.125, 0.625, 0.3023], ["P", 0.375, 0.875, 0.3023], ["P", 0.625, 0.125, 0.3023], ["P", 0.875, 0.375, 0.3023], ["P", 0.625, 0.625, 0.3023], ["P", 0.875, 0.875, 0.3023], ["Ga", 0.0, 0.0, 0.2592], ["Ga", 0.25, 0.25, 0.2592], ["Ga", 0.0, 0.5, 0.2592], ["Ga", 0.25, 0.75, 0.2592], ["Ga", 0.5, 0.0, 0.2592], ["Ga", 0.75, 0.25, 0.2592], ["Ga", 0.5, 0.5, 0.2592], ["Ga", 0.75, 0.75, 0.2592], ["P", 0.125, 0.375, 0.216], ["P", 0.375, 0.125, 0.216], ["P", 0.125, 0.875, 0.216], ["P", 0.375, 0.625, 0.216], ["P", 0.625, 0.375, 0.216], ["P", 0.875, 0.125, 0.216], ["P", 0.625, 0.875, 0.216], ["P", 0.875, 0.625, 0.216], ["Ga", 0.0, 0.25, 0.1728], ["Ga", 0.25, 0.0, 0.1728], ["Ga", 0.0, 0.75, 0.1728], ["Ga", 0.25, 0.5, 0.1728], ["Ga", 0.5, 0.25, 0.1728], ["Ga", 0.75, 0.0, 0.1728], ["Ga", 0.5, 0.75, 0.1728], ["Ga", 0.75, 0.5, 0.1728], ["P", 0.125, 0.125, 0.1296], ["P", 0.375, 0.375, 0.1296], ["P", 0.125, 0.625, 0.1296], ["P", 0.375, 0.875, 0.1296], ["P", 0.625, 0.125, 0.1296], ["P", 0.875, 0.375, 0.1296], ["P", 0.625, 0.625, 0.1296], ["P", 0.875, 0.875, 0.1296], ["Ga", 0.9941, 0.0104, 0.0858], ["Ga", 0.2536, 0.2465, 0.0857], ["Ga", 0.9974, 0.5057, 0.0863], ["Ga", 0.2471, 0.7511, 0.0857], ["Ga", 0.5007, 0.9998, 0.0878], ["Ga", 0.7489, 0.2495, 0.0836], ["Ga", 0.5017, 0.4972, 0.0835], ["Ga", 0.7421, 0.7542, 0.0861], ["P", 0.129, 0.3791, 0.0453], ["P", 0.3781, 0.1159, 0.0426], ["P", 0.1146, 0.8806, 0.0448], ["P", 0.373, 0.6288, 0.0402], ["P", 0.6147, 0.3596, 0.0379], ["P", 0.8799, 0.1346, 0.0368], ["P", 0.6125, 0.8762, 0.0428], ["P", 0.8696, 0.6331, 0.043], ["Ga", 0.9957, 0.2918, 0.9963], ["Ga", 0.2424, 0.9965, 0.001], ["Ga", 0.9717, 0.7831, 0.0006], ["Ga", 0.2356, 0.5111, 0.9999], ["Ga", 0.5177, 0.1927, 0.9908], ["Ga", 0.7417, 0.9989, 0.9997], ["Ga", 0.4528, 0.7851, 0.996], ["Ga", 0.7547, 0.4882, 0.0044], ["O", 0.1761, 0.1346, 0.9724], ["O", 0.6235, 0.1279, 0.4573], ["Ta", 0.9886, 0.5129, 0.9285], ["O", 0.9887, 0.8832, 0.5396], ["Ta", 0.5584, 0.3067, 0.8404], ["O", 0.3454, 0.4505, 0.5402], ["O", 0.9163, 0.0671, 0.6169], ["Ta", 0.8966, 0.0144, 0.5614], ["O", 0.1149, 0.6056, 0.9735], ["O", 0.261, 0.2248, 0.5585], ["O", 0.2864, 0.2863, 0.6751], ["O", 0.8992, 0.2489, 0.6863], ["O", 0.9428, 0.223, 0.8372], ["Ta", 0.2055, 0.7344, 0.9271], ["O", 0.9675, 0.9534, 0.69], ["Ta", 0.9074, 0.848, 0.9082], ["O", 0.0822, 0.3432, 0.944], ["O", 0.4882, 0.1577, 0.8255], ["O", 0.8663, 0.367, 0.7615], ["Ta", 0.1113, 0.8212, 0.8115], ["O", 0.9103, 0.8555, 0.4576], ["Ta", 0.2431, 0.2497, 0.9339], ["O", 0.2787, 0.3916, 0.8756], ["O", 0.8392, 0.5592, 0.8128], ["O", 0.2507, 0.9001, 0.7895], ["O", 0.3514, 0.0841, 0.7256], ["O", 0.2836, 0.6871, 0.6139], ["Ta", 0.8156, 0.5996, 0.6113], ["O", 0.0353, 0.1225, 0.5426], ["O", 0.7709, 0.092, 0.5282], ["O", 0.7733, 0.3417, 0.4785], ["O", 0.4031, 0.2036, 0.9457], ["O", 0.5269, 0.9502, 0.7536], ["O", 0.1073, 0.6704, 0.4578], ["Ta", 0.9342, 0.4211, 0.7087], ["O", 0.6657, 0.5522, 0.9604], ["O", 0.5152, 0.4237, 0.8028], ["O", 0.4171, 0.3104, 0.7337], ["O", 0.909, 0.591, 0.7287], ["O", 0.7917, 0.796, 0.7346], ["Ta", 0.3878, 0.8577, 0.5176], ["O", 0.25, 0.1777, 0.7892], ["Ta", 0.9444, 0.786, 0.7037], ["Ta", 0.3965, 0.4991, 0.9033], ["O", 0.7724, 0.8962, 0.5801], ["O", 0.1121, 0.6177, 0.5406], ["O", 0.3581, 0.6446, 0.9358], ["Ta", 0.2426, 0.2964, 0.6142], ["O", 0.7506, 0.4911, 0.5617], ["O", 0.3385, 0.6933, 0.524], ["O", 0.603, 0.5293, 0.4772], ["Ta", 0.0376, 0.1093, 0.8627], ["O", 0.124, 0.5851, 0.896], ["Ta", 0.9989, 0.121, 0.6703], ["Ta", 0.2102, 0.4963, 0.8251], ["O", 0.1915, 0.1598, 0.8849], ["Ta", 0.6696, 0.6852, 0.9236], ["O", 0.5714, 0.0304, 0.5748], ["Ta", 0.8834, 0.3925, 0.822], ["O", 0.4889, 0.8145, 0.5667], ["O", 0.3059, 0.8562, 0.9703], ["Ta", 0.4914, 0.716, 0.8272], ["O", 0.9403, 0.021, 0.9016], ["Ta", 0.7637, 0.653, 0.7679], ["O", 0.1607, 0.6522, 0.8087], ["O", 0.9356, 0.5205, 0.487], ["O", 0.1141, 0.7243, 0.689], ["Ta", 0.5936, 0.1017, 0.5227], ["Zr", 0.9703, 0.7197, 0.5099], ["O", 0.2556, 0.9482, 0.5394], ["O", 0.1934, 0.4554, 0.606], ["Ta", 0.2353, 0.2615, 0.7388], ["O", 0.0611, 0.9979, 0.8223], ["O", 0.743, 0.8239, 0.8937], ["O", 0.9093, 0.4395, 0.8841], ["O", 0.8744, 0.6548, 0.9293], ["O", 0.8463, 0.8801, 0.9732], ["O", 0.4345, 0.6597, 0.776], ["O", 0.7823, 0.6857, 0.4907], ["O", 0.5406, 0.9384, 0.4937], ["O", 0.3436, 0.8501, 0.4592], ["O", 0.582, 0.9063, 0.6568], ["Ta", 0.759, 0.4989, 0.5024], ["O", 0.5506, 0.2733, 0.5306], ["O", 0.979, 0.8006, 0.8579], ["O", 0.5522, 0.4297, 0.6836], ["O", 0.8803, 0.723, 0.6532], ["O", 0.5584, 0.6258, 0.8825], ["O", 0.5241, 0.3813, 0.8941], ["O", 0.8783, 0.4787, 0.6517], ["O", 0.6652, 0.6881, 0.6136], ["O", 0.7264, 0.312, 0.8359], ["O", 0.5536, 0.1371, 0.6803], ["O", 0.4221, 0.2948, 0.6152], ["O", 0.3487, 0.5826, 0.699], ["O", 0.2186, 0.2497, 0.483], ["Ta", 0.2562, 0.5871, 0.5639], ["O", 0.1142, 0.1898, 0.6302], ["Ta", 0.4711, 0.2875, 0.6737], ["O", 0.4522, 0.8763, 0.8323], ["O", 0.1169, 0.0329, 0.466], ["O", 0.399, 0.1173, 0.5052], ["O", 0.1171, 0.1501, 0.7141], ["O", 0.0604, 0.4191, 0.82], ["Ta", 0.4774, 0.9849, 0.7003], ["Ta", 0.2751, 0.7121, 0.6728], ["Ta", 0.3846, 0.298, 0.5146], ["O", 0.8941, 0.4242, 0.9767], ["O", 0.5666, 0.784, 0.9531], ["O", 0.3548, 0.8591, 0.6844], ["O", 0.0547, 0.817, 0.9464], ["O", 0.2741, 0.4331, 0.7752], ["O", 0.6417, 0.1019, 0.9707], ["O", 0.4013, 0.3611, 0.4563], ["Ta", 0.1819, 0.0964, 0.515], ["O", 0.3143, 0.4212, 0.9545], ["O", 0.6459, 0.5627, 0.7426], ["O", 0.0173, 0.8042, 0.7639], ["O", 0.214, 0.8118, 0.877], ["Ta", 0.6194, 0.8572, 0.6017], ["Zr", 0.4673, 0.498, 0.7424], ["Zr", 0.3832, 0.0271, 0.7914], ["O", 0.9078, 0.6665, 0.5695], ["O", 0.0963, 0.3878, 0.7196], ["O", 0.6565, 0.7262, 0.809], ["O", 0.3577, 0.5914, 0.8518]]}, "definitions": "The barrier for holes is the channel's valence edge less the insulator's, and that for electrons is the insulator's conduction edge less the channel's. By our own rule, the glass's valence edge passes over one filled level for every 20 anions, which in oxides usually puts it 0.2 to 0.7 eV under the highest, and with nitrogen can put it further. Its conduction edge passes over up to as many empty levels that are spread over fewer than ten atoms.", "run_times": ["r²SCAN and HSE06 on the channel's crystal in our DFT code (8 atoms): 15 s on 16 vCPUs (AMD EPYC).", "melt, quench and vibrations of the glass with PET-MAD, 6 runs (100 atoms): 765 to 1,054 s each on 4 vCPUs (Intel Xeon).", "r²SCAN relaxation of the glass in our DFT code, 6 runs (100 atoms): 142 to 385 s each on 16 vCPUs (AMD EPYC, Intel Xeon).", "levels of the glass in our DFT code, once with HSE06 and twice with dielectric-dependent PBE0, 6 runs (100 atoms): 244 to 753 s each on 16 vCPUs (AMD EPYC, Intel Xeon).", "melt and quench of the insulator on the channel with PET-MAD, 10 runs (214 atoms): 816 to 1,119 s each on 16 vCPUs (AMD EPYC, Intel Xeon).", "r²SCAN relaxation of the stack in our DFT code, 10 runs (214 atoms): 151 to 403 s each on 16 vCPUs (AMD EPYC, Intel Xeon)."]}